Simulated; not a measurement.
{"formula": "RhInSn2", "space_group": "Cmcm", "property": "optical response and colour of a metal", "method": {"name": "r²SCAN", "program": "dft", "known_error": "In our tests on 21 metals, its reflectance near 633 nm missed the measured one by 4 percentage points in the median, but by 19 to 28 in copper, TiN and AuAl₂, and in an earlier test by 38 in VN."}, "notes": ["The spectrum is that of independent particles, without local fields or spin–orbit coupling. The free electrons' damping isn't calculated, but taken as 0.1 eV. The transitions between bands are smeared by 0.1 eV, and their lifetimes, which would smooth peaks and dips, are left out.", "A reflectance is a flat surface's at normal incidence, and the colour is that of its mirror reflection in daylight. They and ε are means over polarisations. The film is free-standing and has that mean ε, and the sunlight is AM1.5G. The sphere is far smaller than the wavelength, and a value for a range is a mean over photon energy. The dip is the lowest clear local minimum from 390 to 750 nm, and its place is only rough.", "The lowest plasmon is taken as the first energy at which ε₁ rises through zero with an ε₂ under 2, or under 5 if that zero is sharp. The strongest peak of energy loss can lie far higher. Over 8 eV ε₁ often grazes zero, so the plasmon can be many eV wide, and another zero could have counted. Its energy hasn't been tested against measurement.", "The remaining notes are on the crystal's structure and ground state.", "r²SCAN puts grey tin, the reference for Sn, about 0.1 eV per atom too far below white tin, the metal (against the real difference in Mehl et al., arXiv:2010.07168). So a metal's formation energy can be about 0.1 eV too high for each Sn atom, as our fit to measured intermetallics also finds, with a wide scatter. That changes its energy above the hull only where elemental Sn is a competing phase."], "values": {"unscreened_plasma_energy_of_free_electrons_eV": 3.79, "least_unscreened_plasma_energy_over_polarisations_eV": 3.49, "polarisation_of_plasmon_and_onset": "along a", "lowest_plasmon_eV": 14.36, "interband_onset_eV": null, "reflectance_percent": {"450 nm": 55, "550 nm": 58, "633 nm": 60, "650 nm": 60}, "permittivity_at_633_nm": {"ε1": -1.2, "ε2": 29}, "dip_in_reflectance": {"wavelength_nm": 460, "reflectance_percent": 55}, "interband_ε2": {"0.5 eV": 38, "0.75 eV": 37, "1 eV": 39, "1.25 eV": 43, "1.5 eV": 35, "2 eV": 28, "3 eV": 20, "5 eV": 9.1}, "plasmonic_quality_−ε1/ε2_at_633_nm": 0.04, "colour_CIELAB": {"L*": 81, "a*": 0, "b*": 2, "C*": 2}, "sunlight_absorbed_by_an_opaque_piece_percent": 40, "daylight_through_a_10_nm_film_percent": 17, "width_of_hyperbolic_range_eV": 0.0, "absorption_of_a_small_sphere_in_water_um2_per_um3": {"400 to 700 nm": 11, "700 to 1350 nm": 3.6}, "mean_interband_ε2_from_800_to_2500_nm": 38}, "structure": {"cell": {"a": 4.161, "b": 9.692, "c": 8.537}, "sites": [["Rh", "4c", 0, 0.2152, 0.25], ["In", "4c", 0, 0.9284, 0.25], ["Sn", "8f", 0, 0.356, 0.5485]], "relaxed_in": "r²SCAN", "starting_structure": "a calculated one from the Alexandria database"}, "ground_state": {"method": "r²SCAN", "program": "dft", "energy_above_hull_meV_per_atom": 127, "magnetic_order": "none"}, "notes_on_the_results": {"notes": ["The free electrons' plasma energy is 3.79 eV (4.2 along a, 3.5 along b and 3.6 along c). The plasmon is given for light polarised along a, where the crystal conducts best. That polarisation's ε₁ first rises through zero at 0.72 eV, but with an ε₂ of 39 that is too damped to count as a plasmon. The lowest zero that is sharp, or has little loss, is the plasmon at 14.36 eV.", "Up to 8 eV, the mean ε₂ of the transitions between bands has a local peak of 43 at 1.2 eV. For light polarised along a, the ε₂ of the transitions between bands is already over 1 at 0.3 eV, the lowest energy that is looked at, so no onset is given. A clear window, in which it stays under 1 just above the plasmon, is looked for only where the plasmon lies under 5 eV.", "At 633 nm, by axis, ε is −1.8 + 29i along a, −8.4 + 37i along b and 6.5 + 22i along c. Depending on the polarisation, it reflects 60% along a, 67% along b and 52% along c, a contrast of 15 points.", "The absorption of a small sphere of it in water has no strong, clear peak between 0.5 and 5 eV, but rises to 51 μm² per μm³ by 5 eV. The sphere's plasmon needs ε₁ near −3.5 and a small ε₂.", "From 1.73 eV to 3.57 eV, ε₁ is negative for one polarisation and positive for another, and that is the widest of several such stretches. But to count as hyperbolic it has to be larger in size than ε₂ in both, and no such range is 0.05 eV wide. Within that stretch it comes nearest at 2.12 eV, where ε is −1.7 + 25i along a, −9.4 + 30i along b and 7.6 + 22i along c."]}, "run_times": {"this_property": ["r²SCAN single point with independent-particle optics (8 atoms, 384 k-points, 192-point k-mesh for the optics, 120 bands, k·p interpolation between the k-points): 1.9 min on 4 vCPUs (AMD EPYC)."]}}